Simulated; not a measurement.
{"formula": "TaRu2P", "space_group": "Cmcm", "property": "optical response and colour of a metal", "method": {"name": "r²SCAN", "program": "dft", "known_error": "In our tests on 21 metals, its reflectance near 633 nm missed the measured one by 4 percentage points in the median, but by 19 to 28 in copper, TiN and AuAl₂, and in an earlier test by 38 in VN."}, "notes": ["The spectrum is that of independent particles, without local fields or spin–orbit coupling. The free electrons' damping isn't calculated, but taken as 0.1 eV. The transitions between bands are smeared by 0.1 eV, and their lifetimes, which would smooth peaks and dips, are left out.", "A reflectance is a flat surface's at normal incidence, and the colour is that of its mirror reflection in daylight. They and ε are means over polarisations. The film is free-standing and has that mean ε, and the sunlight is AM1.5G. The sphere is far smaller than the wavelength, and a value for a range is a mean over photon energy.", "The lowest plasmon is taken as the first energy at which ε₁ rises through zero with an ε₂ under 2, or under 5 if that zero is sharp."], "caution": "The crystal's structure or ground state is in some doubt; see the notes after the results.", "structure": {"cell": {"a": 3.706, "b": 9.095, "c": 6.683}, "sites": [["Ta", "4c", 0, 0.0561, 0.25], ["Ru", "8f", 0, 0.3599, 0.0433], ["P", "4c", 0, 0.7749, 0.25]], "relaxed_in": "r²SCAN", "starting_structure": "a calculated one from the Alexandria database"}, "values": {"unscreened_plasma_energy_of_free_electrons_eV": 2.94, "least_unscreened_plasma_energy_over_polarisations_eV": 2.32, "polarisation_of_plasmon_and_onset": "along a", "lowest_plasmon_eV": null, "interband_onset_eV": null, "reflectance_percent": {"450 nm": 55, "550 nm": 56, "633 nm": 58, "650 nm": 58}, "permittivity_at_633_nm": {"ε1": 5.9, "ε2": 31}, "interband_ε2": {"0.5 eV": 44, "0.75 eV": 45, "1 eV": 43, "1.25 eV": 40, "1.5 eV": 38, "2 eV": 31, "3 eV": 25, "5 eV": 11}, "colour_CIELAB": {"L*": 80, "a*": 2, "b*": 1, "C*": 2}, "sunlight_absorbed_by_an_opaque_piece_percent": 41, "daylight_through_a_10_nm_film_percent": 16, "width_of_hyperbolic_range_eV": 0.0, "absorption_of_a_small_sphere_in_water_um2_per_um3": {"400 to 700 nm": 9.0, "700 to 1350 nm": 3.1}, "mean_interband_ε2_from_800_to_2500_nm": 42}, "ground_state": {"method": "r²SCAN", "program": "dft", "energy_above_hull_meV_per_atom": 54, "magnetic_order": "none"}, "notes_on_the_results": {"notes": ["The free electrons' plasma energy is 2.94 eV (3.9 along a, 2.4 along b and 2.3 along c). The plasmon is given for light polarised along a, where the crystal conducts best. That polarisation's ε₁ first rises through zero at 0.68 eV, but with an ε₂ of 52 that is too damped to count as a plasmon. That polarisation has no plasmon up to 24 eV.", "For light polarised along a, the ε₂ of the transitions between bands is already over 1 at 0.3 eV, the lowest energy that is looked at, so no onset is given.", "At 633 nm, depending on the polarisation, it reflects 59% along a, 53% along b and 61% along c, a contrast of 8 points.", "The absorption of a small sphere of it in water has no strong, clear peak between 0.5 and 5 eV, but rises to 46 μm² per μm³ by 5 eV. The sphere's plasmon needs ε₁ near −3.5 and a small ε₂.", "From 2.82 eV to 3.76 eV, ε₁ is negative for one polarisation and positive for another, and that is the widest of several such stretches. But to count as hyperbolic it has to be larger in size than ε₂ in both, and no such range is 0.05 eV wide. Within that stretch it comes nearest at 3.44 eV, where ε is 1.8 + 19i along a, −3.6 + 19i along b and −1.1 + 24i along c.", "The remaining notes are on the crystal's structure and ground state.", "The crystal lies 54 meV per atom above another structure of this formula, one built by analogy with a form of TaNi₂P, in space group Pnma."]}, "run_times": {"this_property": ["r²SCAN single point with independent-particle optics (8 atoms, 540 k-points, 270-point k-mesh for the optics, 117 bands, k·p interpolation between the k-points): 1.9 min on 4 vCPUs (Intel Xeon)."]}}